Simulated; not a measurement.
{"formula": "Fr2NaNiF6", "space_group": "I4/mmm", "property": "magnetic ground state among collinear orders", "method": {"name": "r²SCAN+U (U = 2.4 eV on Ni)", "program": "dft", "known_error": "On oxides and halides with a U in our tests, it told rightly whether a magnet has a net moment or is an antiferromagnet in 158 of 184, missed measured ordered moments by 0.3 μB on average, and gave an order to 10 of 11 that really have none."}, "notes": ["The moments are spins alone, and a site's is that within a sphere whose radius is about 0.4 of its atom's shortest bond.", "A label such as F1 counts that element's sites, in the structure's order.", "The values with spin–orbit coupling rest on a further run, with no atom moved and the spins started along c. All the others leave it out.", "Nearly all the compounds of Fr from which the hull is built are copies of like elements' compounds, so a missing competing phase is likelier than usual.", "In our tests on five chlorides and bromides, the gap in r²SCAN with a U was up to 1.5 eV too narrow. We have tested no fluoride, whose gap may be several eV too narrow.", "With spin–orbit coupling a gap in r²SCAN+U is usually too narrow, so it needn't be nearer the real one than the gap without.", "With a U, an order of the d orbitals can distort a crystal far more than it really does."], "caution": "Some of these results are doubtful; see the notes after them.", "structure": {"cell": {"a": 6.263, "c": 8.736}, "sites": [["Fr", "4d", 0, 0.5, 0.25], ["Na", "2a", 0, 0, 0], ["Ni", "2b", 0, 0, 0.5], ["F", "4e", 0, 0, 0.2647], ["F", "8h", 0.2929, 0.2929, 0]], "relaxed_in": "r²SCAN+U (U = 2.4 eV on Ni)", "starting_structure": "a guess, made by putting other elements into another crystal's structure, with its cell estimated from like compounds, by learned potentials and a fit to DFT's volumes"}, "values": {"magnetic_order": "ferromagnetic", "kind_of_order_is_decided_in_this_method": false, "net_moment_μB_per_formula_unit": 1.0, "magnetisation_T": 0.068, "site_moments_μB": {"Ni": 0.93, "F1": 0.07}, "with_spin_orbit": {"sizes_of_spin_moments_μB": {"Ni": 0.93}, "net_spin_moment_μB_per_formula_unit": 1.0}, "without_it_on_the_same_k_points": {"sizes_of_spin_moments_μB": {"Ni": 0.93}, "net_spin_moment_μB_per_formula_unit": 1.0}, "list_of_orders": [{"order": "parallel spins", "energy_meV_per_magnetic_atom": 0}, {"order": "spins opposed in half of the Ni–Ni pairs at 6.22 Å and half at 6.26 Å", "energy_meV_per_magnetic_atom": 0.3}, {"order": "spins opposed in half of the Ni–Ni pairs at 6.22 Å and all at 6.26 Å", "energy_meV_per_magnetic_atom": 0.3}, {"order": "spins opposed in all of the Ni–Ni pairs at 6.22 Å and none at 6.26 Å", "energy_meV_per_magnetic_atom": 0.3}]}, "ground_state": {"method": "r²SCAN+U", "program": "dft", "energy_above_hull_meV_per_atom": 21}, "notes_on_the_results": {"notes": ["By their coarse meshes of k-points, the list's energies can be several meV off.", "The lowest orders that were compared lie within 1 meV per magnetic atom of each other, so in this method the crystal would order only below about 10 K, if at all, unless other pairs of spins couple more strongly.", "The crystal's relaxation began in space group Fm-3m with 10 atoms in the primitive cell, and didn't keep that symmetry.", "The magnetic order is undecided, since the lowest states are too close to rank with confidence. One of them has opposed spins and no net moment, and the values are for another.", "This is the lowest state found from five collinear starts. The list's distances and energies, per Ni, are from rougher runs with fewer k-points, on the structure relaxed from parallel spins. With the full k-points, and relaxed only where that promised a gain, the best other state lies 0.3 meV per Ni higher. The gap depends on the order: in r²SCAN+U and on the same k-points, another state, with opposed spins and no net moment, has a gap that is 0.08 eV wider. In the rougher runs, an opposed order at +0.3 meV per Ni has a gap in r²SCAN+U that is 0.14 eV wider than parallel spins'. The list leaves out the state without moments, which lies at +1015.", "The electrons with a U may settle in several states, and this is the lowest that a search found in this cell. The orbitals with a U have less symmetry than the starting structure, and the atoms were free to follow. With parallel spins, the high-spin state, with moments of up to 2.2 μB, lies 5 meV per atom higher."]}}